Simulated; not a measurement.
{"formula": "PtSc6S4", "space_group": "Cmcm", "property": "relaxed structure and formation energy", "method": {"name": "r²SCAN", "program": "dft", "known_error": "On compounds other than oxides and halides in our tests, it missed measured formation enthalpies by 0.06 eV per atom and volumes by 1.6% on average. Its competing phases and elements may have used any of our builds. Put on one zero, their energies agreed within 0.13 meV per atom in nine of ten, but about one magnetic run in fifty ended in another state."}, "notes": ["A learned potential took the relaxation's first steps, and DFT finished it. No distortion of lower symmetry was looked for, except any that an order of spins or orbitals brings, so the crystal may be unstable against one.", "The values with spin–orbit coupling rest on a further run, with no atom moved. All the others leave it out.", "The hull is built from a list of measured and predicted phases of these elements, in the same method. Most of those were relaxed by a learned potential and then loosely by DFT, which in a few left the potential's cell as it was.", "In our tests the cohesive energies of 22 transition metals missed by 0.4 eV per atom on average, and a compound carries its elements' errors in proportion.", "The states at the Fermi level are averaged over about 0.1 eV.", "A label such as Sc1 counts that element's sites, in the structure's order.", "The formation energy is relative to fcc Pt, hcp Sc (ferromagnetic in r²SCAN, unlike the real metal; the moments lower that metal by about 40 meV per Sc atom) and orthorhombic S₈.", "Our list of phases has no other structure of this formula, so none was compared."], "structure": {"cell": {"a": 3.62, "b": 12.103, "c": 18.775}, "sites": [["Pt", "4c", 0, 0.1668, 0.25], ["Sc", "4a", 0, 0, 0], ["Sc", "4c", 0, 0.8317, 0.25], ["Sc", "8f", 0, 0.273, 0.0902], ["Sc", "8f", 0, 0.4438, 0.6659], ["S", "8f", 0, 0.086, 0.6241], ["S", "8f", 0, 0.3594, 0.5394]], "relaxed_in": "r²SCAN", "before_relaxation": {"source": "a calculated one from the Alexandria database", "space_group": "Cmcm", "cell": {"a": 3.633, "b": 12.135, "c": 18.781}, "sites": [["Pt", "4c", 0, 0.1653, 0.25], ["Sc", "4a", 0, 0, 0], ["Sc", "4c", 0, 0.8302, 0.25], ["Sc", "8f", 0, 0.2729, 0.0894], ["Sc", "8f", 0, 0.4448, 0.6651], ["S", "8f", 0, 0.0867, 0.6245], ["S", "8f", 0, 0.3596, 0.5392]]}}, "values": {"formation_energy_eV_per_atom": -1.822, "energy_above_hull_meV_per_atom": 8, "cohesive_energy_eV_per_atom": 5.61, "band_gap_eV": 0.0, "states_at_fermi_level_per_eV_per_atom": 0.45, "unenhanced_sommerfeld_coefficient_mJ_per_K2_per_mol_of_atoms": 1.05, "density_g_per_cm3": 4.79, "volume_Å3_per_atom": 18.7, "magnetic_order": "none", "formation_energy_with_spin_orbit_eV_per_atom": -1.821, "band_gap_with_spin_orbit_eV": 0.0, "states_at_fermi_level_with_spin_orbit_per_eV_per_atom": 0.45, "dimensions_of_bonding": 3, "is_polar": false, "nearest_neighbours_Å": {"Sc–S": 2.55, "Pt–Sc": 2.69}, "neighbours": {"Pt": "8 Sc (2 at 2.69, 4 at 2.75 and 2 at 3.26 Å)", "Sc1": "6 S (2 at 2.55 and 4 at 2.59 Å) and 12 Sc at 3.62 to 3.71 Å [ScS₆ octahedron]", "Sc2": "2 S at 2.56 Å, 2 Pt at 2.69 Å and 12 Sc at 3.58 to 3.69 Å", "Sc3": "5 S (2 at 2.57, 2 at 2.60 and 1 at 2.65 Å), 1 Pt at 3.26 Å and 10 Sc at 3.49 to 3.71 Å", "Sc4": "3 S (1 at 2.58 and 2 at 2.62 Å), 2 Pt at 2.75 Å and 11 Sc at 3.16 to 3.71 Å", "S1 and S2": "6 Sc at 2.55 to 2.65 Å"}, "shortest_distances_of_other_pairs_Å": {"Pt–Pt": 3.62}, "lowest_mixture_of_other_formulas": [{"formula": "ScS", "space_group": "P6_3/mmc", "share_of_atoms": 0.727, "formation_energy_eV_per_atom": -2.123, "structure_is_by_analogy": true}, {"formula": "Sc2Pt", "space_group": "Pnma", "share_of_atoms": 0.273, "formation_energy_eV_per_atom": -1.047, "structure_is_from": "the Materials Project"}], "energy_above_that_mixture_meV_per_atom": 8}, "notes_on_the_results": {"notes": ["Through its 2 to 6 S, each Sc shares edges with 0 to 12 Sc, and corners with 6 to 10 Sc (Sc–S–Sc 85 to 180°). That count leaves out Pt.", "The relaxed crystal is itself among the listed phases, one from Alexandria.", "No lower state came from starting with parallel or opposed spins."]}, "run_times": {"relaxation_and_ground_state": ["The learned potential PET-MAD, first guess at the structure, which DFT may not use (22 atoms): 19 s on 4 vCPUs (Intel Xeon).", "r²SCAN single point, 2 runs (22 atoms): 13 s (80 k-points, light settings) and 27 s (40 k-points, spin-polarised) on 4 vCPUs (AMD EPYC).", "r²SCAN single point, 10 runs: from 13 s (22 atoms, 80 k-points, spin-polarised, light settings) to 48 s (44 atoms, 40 k-points, spin-polarised, light settings) on 16 vCPUs, summing to 4.1 min.", "r²SCAN relaxation (22 atoms, 90 k-points, 5 steps): 18 s on 16 vCPUs (Intel Xeon).", "r²SCAN single point with band energies (22 atoms, 216 k-points, bands at 126 k-points): 32 s on 16 vCPUs (Intel Xeon).", "r²SCAN single point with density of states (22 atoms, 54 k-points, 432-point k-mesh for the density of states): 24 s on 16 vCPUs (AMD EPYC).", "r²SCAN+SOC single point with density of states (22 atoms, 54 k-points, 432-point k-mesh for the density of states): 70 s on 16 vCPUs (AMD EPYC).", "Together these used 1.8 vCPU-hours."]}}